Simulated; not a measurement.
{"formula": "CoRh5Ir6", "space_group": "Immm", "property": "orbital make-up of the electronic states", "method": {"name": "r²SCAN, with Löwdin's projections of the states", "program": "our DFT code", "known_error": "In our tests on 61 crystals, our DFT code and VASP agreed within 0.05 eV on a centre and 1 point on a share nine times in ten, but another choice of orbitals often changes a share by 10 to 60% of itself, and typically moves a centre by 0.1 eV, or by 0.3 for an early metal's d and 0.7 for a metal's p."}, "notes": ["Our DFT code projects the states on free atoms' orbitals, made orthogonal by Löwdin's method, and our own script averages over energy, so counts and shares are approximate.", "A shell's centre is the mean energy of the middle 80% of its filled states, over all its element's atoms, and its marks are the means around their 10% and 90% points. Its count includes its share of the bonds, so a formally empty shell has one too.", "Energies are from the Fermi level, and states are counted down to −12 eV. A shell may have gaps between its marks, so its centre is a mean and needn't be a level. Weight in a distant band can pull a mark far out, and the centre too.", "Densities of states are of both spins, and are converged to about 5%, except beside narrow peaks and in dips. Those at the Fermi level are averaged over about 0.1 eV, so beside a steep edge they take in its tail.", "The rest of the states lies in shells that aren't named, such as most elements' outer s, or in no orbital, as between the atoms. Most metals' empty p shells aren't projected on, so their neighbours' counts and shares take in part of that weight.", "These states are calculated without spin–orbit coupling, which would split Ir 5d.", "The remaining notes are on the crystal's structure and ground state.", "r²SCAN puts the magnetic metals Cr, Fe and Co too low in energy beside many of their compounds, so one that has been made can seem unstable, most of all where that element is among its competing phases.", "r²SCAN can give a metal moments that are too large, or that the real one lacks, and can choose the wrong order."], "caution": "The crystal's structure or ground state is in some doubt; see the notes after the results.", "values": {"filled_shells": {"Co 3d": {"electrons_per_atom": 7.6, "centre_eV": -2.79, "lower_mark_eV": -5.2, "upper_mark_eV": -0.6}, "Rh 4d": {"electrons_per_atom": 8.1, "centre_eV": -3.4, "lower_mark_eV": -6.2, "upper_mark_eV": -0.8}, "Ir 5d": {"electrons_per_atom": 7.8, "centre_eV": -3.65, "lower_mark_eV": -6.3, "upper_mark_eV": -0.8}}, "states_at_the_fermi_level_per_eV_per_atom": 1.03, "mean_states_per_eV_per_atom_in_ranges_from_the_fermi_level": {"−1.5 to 0 eV": 1.11, "−0.3 to 0 eV": 1.04, "0 to 0.3 eV": 1.09, "0 to 1.5 eV": 1.07}, "shares_at_the_fermi_level_percent": {"Ir 5d": 46, "Rh 4d": 41, "Co 3d": 8, "the rest": 5}, "states_at_the_fermi_level_per_eV_per_atom_of_its_element": {"Co 3d": 1.03, "Rh 4d": 1.01, "Ir 5d": 0.94}}, "structure": {"cell": {"a": 3.806, "b": 7.605, "c": 11.418}, "sites": [["Co", "2a", 0, 0, 0], ["Rh", "2d", 0.5, 0, 0.5], ["Rh", "4i", 0, 0, 0.3336], ["Rh", "4j", 0.5, 0, 0.1652], ["Ir", "4h", 0, 0.253, 0.5], ["Ir", "8l", 0, 0.2481, 0.1659]], "relaxed_in": "r²SCAN", "starting_structure": "a calculated one from the Alexandria database"}, "ground_state": {"method": "r²SCAN", "program": "our DFT code", "energy_above_hull_meV_per_atom": 32, "magnetic_order": "antiferromagnetic", "kind_of_order_is_decided_in_this_method": false}, "notes_on_the_results": {"notes": ["Within 1.5 eV of the Fermi level the density of states, per eV and atom and averaged over about 0.1 eV, is highest (1.40) at +0.60 eV. Within 1.5 eV of the Fermi level it is lowest (0.34) at the upper end of that range.", "The remaining notes are on the crystal's structure and ground state.", "The magnetic order is undecided, since the lowest states are too close to rank with confidence."]}, "run_times": {"this_property": ["Our DFT code, r²SCAN single point with density of states (24 atoms, 135 k-points, 918-point k-mesh for the density of states, spin-polarised): 3.6 min on 16 vCPUs (AMD EPYC)."]}}